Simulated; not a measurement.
{"formula": "Rb3Ac2NpS6", "space_group": "C2/m", "property": "magnetic ground state among collinear orders", "method": {"name": "r²SCAN+rVV10", "program": "dft", "known_error": "On compounds of Ce, Yb and the actinides in our tests, it told rightly whether a magnet has a net moment or is an antiferromagnet in 29 of 41, and gave moments to 30 of 43 that have no magnetic order."}, "notes": ["The moments are spins alone, and a site's is that within a sphere whose radius is about 0.4 of its atom's shortest bond.", "The values with spin–orbit coupling rest on a further run, with no atom moved and the spins started along c. All the others leave it out. A small change in an actinide's spin doesn't show that the coupling matters little.", "A partly filled 5f shell has several states in r²SCAN, and a calculation can end in one that is up to 0.1 eV per atom above the lowest, with another gap and another ranking of the magnetic orders.", "The moments on neptunium are the spins alone, without the orbital moment, which opposes the spin and is usually as large or larger. The real moments on neptunium, and their order, may be quite different, or they may vanish.", "r²SCAN puts the filled 5f levels of neptunium too high and the empty ones too low, so the real gap may be much wider than r²SCAN's.", "With spin–orbit coupling a gap in r²SCAN+rVV10 is usually too narrow, so it needn't be nearer the real one than the gap without."], "caution": "Some of these results are doubtful; see the notes after them.", "structure": {"cell": {"a": 7.538, "b": 13.056, "c": 8.016, "beta": 108.29}, "sites": [["Rb", "2a", 0, 0, 0], ["Rb", "4g", 0, 0.3323, 0], ["Ac", "4h", 0, 0.1666, 0.5], ["Np", "2d", 0, 0.5, 0.5], ["S", "4i", 0.2477, 0, 0.7033], ["S", "8j", 0.2279, 0.3399, 0.7033]], "relaxed_in": "r²SCAN+rVV10", "starting_structure": "a calculated one from the Alexandria database"}, "values": {"magnetic_order": "antiferromagnetic", "kind_of_order_is_decided_in_this_method": true, "net_moment_μB_per_formula_unit": 0.0, "site_moments_μB": {"Np": [3.68, -3.68]}, "with_spin_orbit": {"sizes_of_spin_moments_μB": {"Np": 3.54}}, "without_it_on_the_same_k_points": {"sizes_of_spin_moments_μB": {"Np": 3.68}}, "list_of_orders": [{"order": "spins opposed in 2/3 of the Np–Np pairs at 7.54 Å and none at 8.02 Å", "energy_meV_per_magnetic_atom": -1.2}, {"order": "the ground state's order (spins opposed in 2/3 of the Np–Np pairs at 7.54 Å and all at 8.02 Å)", "energy_meV_per_magnetic_atom": -1.1}, {"order": "spins opposed in none of the Np–Np pairs at 7.54 Å and all at 8.02 Å", "energy_meV_per_magnetic_atom": -0.3}, {"order": "parallel spins", "energy_meV_per_magnetic_atom": 0}]}, "ground_state": {"method": "r²SCAN+rVV10", "program": "dft", "energy_above_hull_meV_per_atom": 6}, "notes_on_the_results": {"notes": ["By their coarse meshes of k-points, the list's energies can be several meV off.", "Spins are opposed in 2/3 of the Np–Np pairs at 7.54 Å and in all at 8.02 Å. The spins form alternating (1 1 −1) layers, 5.7 Å apart. With its spins parallel, the net moment is 4.00 μB per formula unit, which counts the spin outside the spheres too. The spins lie 7.5 Å or more apart and hardly couple, so they would be paramagnetic at all but the lowest temperatures.", "This is the lowest state found from six collinear starts. The list's distances and energies, per Np, are from rougher runs with fewer k-points, on the structure relaxed from parallel spins. With the full k-points, and relaxed only where that promised a gain, this state lies 0.6 meV per Np below parallel spins. Relaxing this order promised next to no gain, so its structure is the one to which the parallel start relaxed. The order that is lowest in the list has no final run to set against this one, so the pattern of the opposed spins is in doubt."]}}